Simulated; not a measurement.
{"formula": "GdCu4Ag", "space_group": "F-43m", "property": "shifts of the vibrations at Γ with pressure", "method": {"name": "harmonic modes at Γ, from force constants by displacements in r²SCAN, in cells with 2% less and more volume, with the shape and atoms relaxed, in the same magnetic order", "program": "The DFT code, with our own scripts for the modes and their slopes", "known_error": "In our only test on a metal, Sb, the slope was nearly twice the measured one, while in 14 insulators without moments, half of 62 measured slopes, all under 10 cm⁻¹ per GPa, were met within 0.4."}, "notes": ["A Grüneisen parameter is −d ln ν/d ln V, and a slope is that times the frequency over the bulk modulus, both at zero pressure and 0 K.", "In our tests, two codes' Grüneisen parameters differed by up to 0.15 for lines above 170 cm⁻¹, and mostly by up to 0.4 for those from 90 to 150, and none under 90 was compared. For a line near 90 cm⁻¹ that pressure softens fast, they were −5.9 and −4.4.", "In our tests on 20 non-magnetic metals in r²SCAN, 1.5 times the k-points along each axis changed the highest line's Grüneisen parameter by 3% or less in 18, and by 10 and 14% in the other two.", "The magnetic order lowers the symmetry, and so splits some lines. Their means are given.", "The k-points can move a metal's low modes far: in our tests a denser mesh raised one by half in one metal, and made a large imaginary one real in another.", "The remaining notes are on the crystal's structure and ground state.", "r²SCAN can choose the wrong magnetic order in a metal."], "caution": "Some of these results are doubtful; see the notes after them.", "values": {"highest_mode_slope_cm-1_per_GPa": 5.5, "highest_mode_gruneisen_parameter": 2.37, "least_gruneisen_parameter_of_modes_from_50_cm-1": 1.0, "modes": [{"frequency_cm-1": 106, "symmetry": "T2", "allowed_in": "Raman and infrared", "gruneisen_parameter": 2.4, "slope_cm-1_per_GPa": 2.2, "kinetic_energy_and_motion": "Ag 59%, Cu 39%"}, {"frequency_cm-1": 125, "symmetry": "T1", "allowed_in": "neither Raman nor infrared", "gruneisen_parameter": 1.0, "slope_cm-1_per_GPa": 1.0, "kinetic_energy_and_motion": "Cu 100%"}, {"frequency_cm-1": 127, "symmetry": "T2", "allowed_in": "Raman and infrared", "gruneisen_parameter": 1.9, "slope_cm-1_per_GPa": 2.0, "kinetic_energy_and_motion": "Gd 60%, Ag 20%, Cu 20%"}, {"frequency_cm-1": 160, "symmetry": "E", "allowed_in": "Raman", "gruneisen_parameter": 2.4, "slope_cm-1_per_GPa": 3.3, "kinetic_energy_and_motion": "Cu 100%"}, {"frequency_cm-1": 200, "symmetry": "T2", "allowed_in": "Raman and infrared", "gruneisen_parameter": 2.33, "slope_cm-1_per_GPa": 4.0, "kinetic_energy_and_motion": "Cu 92%"}, {"frequency_cm-1": 268, "symmetry": "A1", "allowed_in": "Raman", "gruneisen_parameter": 2.37, "slope_cm-1_per_GPa": 5.5, "kinetic_energy_and_motion": "Cu 100%"}], "bulk_modulus_GPa": 117}, "structure": {"cell": {"a": 7.114}, "sites": [["Gd", "4a", 0, 0, 0], ["Cu", "16e", 0.6237, 0.6237, 0.6237], ["Ag", "4c", 0.25, 0.25, 0.25]], "relaxed_in": "r²SCAN", "starting_structure": "a calculated one from the Open Quantum Materials Database"}, "ground_state": {"method": "r²SCAN", "program": "dft", "energy_above_hull_meV_per_atom": 0, "magnetic_order": "antiferromagnetic", "kind_of_order_is_decided_in_this_method": false}, "notes_on_the_results": {"notes": ["If it's really a metal, free electrons largely hide the infrared lines.", "A separate calculation of its harmonic spectrum, by frozen waves, found no imaginary mode at its own wavevectors.", "The remaining notes are on the crystal's structure and ground state.", "The magnetic order is undecided, since the lowest states are too close to rank with confidence."]}, "run_times": {"this_property": ["r²SCAN relaxation in a fixed cell, 7 runs (12 atoms, 490 k-points, spin-polarised): from 35 s (1 step) to 68 s (3 steps) on 16 vCPUs (AMD EPYC), summing to 5.9 min.", "r²SCAN finite-difference Γ-point phonons with their ground state, 3 runs (12 atoms, 490 k-points, spin-polarised): 28 to 40 min each on 16 vCPUs (Intel Xeon), summing to 97 min.", "Together these used 27 vCPU-hours."]}}